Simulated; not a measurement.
{"formula": "TlCuSe2", "space_group": "I-42d", "property": "an insulator's band gap by Slater's half-occupation idea, a semilocal stand-in for GW", "method": {"name": "the DFT-1/2 method, starting from the crystal as relaxed in r²SCAN", "program": "VASP 6.6.1; Quantum ESPRESSO 7.5 for the free atoms' tabulated potentials", "run_in": "PBEsol-1/2", "in_general": "Ferreira, Marques and Teles's method (2008) adds to PBEsol the change in an atom's potential on losing half an electron, cut off to give the widest gap. It is self-consistent, without spin–orbit coupling. Against Tran and Blaha's measured gaps (2017), ours average 0.3 eV too wide for 32 semiconductors (at worst 1.0), and too narrow for five wide-gap oxides (0.5), seven wide-gap halides (1.0), and copper(I) oxide and halides (0.9). Quantum ESPRESSO's atomic code gives that change in the potential, and VASP the levels. Our own scripts trim the change, add it to the PAW data, choose the shells and radii, and find the band edges.", "caveats": ["Its base functional and its rule for d shells were kept here partly because the alternatives overshot measured gaps further, and this crystal may have been among those compared."]}, "caution": "Some of these results are doubtful; see the notes after them.", "structure": {"cell": {"a": 5.891, "c": 11.845}, "sites": [["Tl", "4a", 0, 0, 0], ["Cu", "4b", 0, 0, 0.5], ["Se", "8d", 0.2961, 0.25, 0.125]], "relaxed_in": "r²SCAN", "starting_structure": "a measured one from the Crystallography Open Database"}, "values": {"band_gap_in_PBEsol-1/2_in_eV": 0, "excess_of_the_least_direct_gap_over_the_band_gap_in_PBEsol-1/2_in_eV": null}, "notes_on_the_results": {"notes": ["Band gap in PBEsol-1/2, by VASP, on the structure that r²SCAN gave: none, or under 0.05 eV, as the valence and conduction bands touch or nearly do.", "In plain PBEsol, the valence top's projection on the atoms' orbitals is 47% Cu d and 47% Se p. Half an electron was taken from Se 4p.", "The radii were scanned on a coarser k-mesh, where plain PBEsol gives no gap. With Se 4p's potential cut off at any of 8 radii from 0.47 to 3.11 Å, there is no gap. With Cu 3d's potential cut off at any of 8 radii from 0.45 to 2.96 Å, there is no gap, so it was left out.", "With the correction, the projection is 67% Cu d and 30% Se p at the valence top, and 66% Cu d and 31% Se p at the conduction bottom. Both edges have much Cu d in them. The correction lowers all of a shell's orbitals alike, so the method is unreliable for such a gap.", "Band gap in r²SCAN itself, by our DFT code in the ground state: none, or under 0.05 eV, as the valence and conduction bands touch or nearly do. The valence bands' top is at Γ, and the conduction bands' bottom at a point near k = (0, 0, 0.06). The bands cross or nearly do, for instance at Γ. Here k is in the reciprocal axes of the conventional cell."], "on_the_method": {"caveats": ["With the correction, the projection is 67% Cu d and 30% Se p at the valence top, and 66% Cu d and 31% Se p at the conduction bottom. Both edges have much Cu d in them. The correction lowers all of a shell's orbitals alike, so the method is unreliable for such a gap."]}}, "run_times": {"this_calculation": ["VASP, PBEsol-1/2 ground state and band-edge search, with the coarser runs that choose the correction (8 atoms, 147 k-points): 8.3 min on 16 vCPUs (AMD EPYC)."]}}